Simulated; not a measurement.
{"formula": "Fe0.5Nb0.5B", "space_group": "Cmcm", "property": "random alloy", "of": {"alloy": "Fe1-xNbxB", "x": 0.5}, "method": {"name": "r²SCAN on a special quasirandom cell of 60 atoms, at 0 K and without the entropy of mixing", "program": "The DFT code, and icet 4.0 for the arrangement", "known_error": "We have no test on such alloys, and in our tests on eight alloys of two metals, the mixing energy missed the measured or fitted one by 17 meV per atom on average, and by 48 in Cu–Au."}, "notes": ["The cell's spins were started in the ferromagnetic order that was found for FeB. No other start was tried, so a lower state may exist, and a real alloy's spins may be disordered. The mixing energy is taken from each end member's own lowest state, which for NbB has no moments.", "In our tests on metals, r²SCAN made strong magnets' moments 14% too large on average, and gave moments to many that have no magnetic order, which can also shift a mixing energy.", "The formation energy is relative to bcc Nb, ferromagnetic bcc Fe and α-rhombohedral B.", "r²SCAN puts the magnetic metals Cr, Fe and Co too low in energy beside many of their compounds, so one that has been made can seem unstable, most of all where that element is among its competing phases. In our tests, the formation energies of CoSb, Co₂P, Zr₂Co, HfCo₂, FeGe, FeSi and Cr₃Si lay about 0.1 to 0.2 eV per atom above measured ones, but those of Pt's alloys with Cr or Fe (CrPt₃, FePt, FePt₃ and Fe₃Pt) lay about as far below."], "structure": {"cell": {"a": 3.173, "b": 8.343, "c": 3.043}, "sites": [[{"Fe": 0.5, "Nb": 0.5}, "4c", 0, 0.1444, 0.25], ["B", "4c", 0, 0.4416, 0.25]], "relaxed_in": "r²SCAN", "starting_structure": "one between the relaxed FeB and NbB, both begun in the structure of FeB, which is a calculated one from the Materials Project"}, "values": {"mixing_energy_meV_per_atom": 142.8, "interaction_parameter_eV_per_shared_site": 1.142, "formation_energy_eV_per_atom": -0.415, "net_spin_moment_μB_per_atom": 0.6, "mean_sizes_of_spin_moments_in_atomic_spheres_μB": {"Fe": 2.47}, "density_g_per_cm3": 7.02, "volume_Å3_per_atom": 10.07, "volume_above_vegards_law_percent": 4.4}, "ground_state": {"method": "r²SCAN", "program": "dft", "energy_above_hull_meV_per_atom": 188}, "notes_on_the_results": {"notes": ["Among measured and predicted phases the hull is of Nb2B3 (Cmcm) and Fe2B (I4/mcm), and lies 45 meV per atom below the end members in this structure, from which the mixing energy is taken.", "The mixing energy takes the end members on the cell's own k-points, and would be 142.7 meV per atom with them on their usual meshes. In our tests on small cells of metals, the k-points left errors of up to 4 meV per atom in the mixing energy.", "The structure is the supercell's average, in FeB's symmetry, and the atoms lie up to 0.17 Å from its sites. A learned potential took the relaxation's first steps, and DFT finished it.", "Another structure of this formula, one built by analogy with a form of NbNiB₂, in space group Pnma, lies 176 meV per atom below the crystal. That structure has a formation energy of −0.591 eV per atom and 9.8 Å³ per atom, and is listed with 16 atoms in its primitive cell. On its own mesh of k-points, that structure's gap is zero in r²SCAN."]}, "run_times": {"this_property": ["r²SCAN single point, 12 runs: from 6 s (4 atoms, 270 k-points, spin-polarised) to 12 s (8 atoms, 720 k-points, spin-polarised, light settings) on 4 vCPUs (AMD EPYC), summing to 1.8 min.", "r²SCAN single point, 8 runs (spin-polarised): from 4 s (8 atoms, 720 k-points, light settings) to 7 s (8 atoms, 1,352 k-points) on 16 vCPUs (AMD EPYC), summing to 45 s.", "r²SCAN relaxation, 6 runs (spin-polarised): from 7 s (4 atoms, 1,200 k-points, 7 steps) to 17 s (16 atoms, 330 k-points, 9 steps) on 16 vCPUs (AMD EPYC), summing to 63 s.", "r²SCAN relaxation, 2 runs (4 atoms, 1,200 k-points): 6 s (2 steps) and 24 s (8 steps) on 4 vCPUs (AMD EPYC).", "r²SCAN single point with band energies (4 atoms, 6,912 k-points, bands at 1,002 k-points, spin-polarised): 8 s on 16 vCPUs (AMD EPYC).", "The learned potential PET-MAD, first guess at the structure, which DFT may not use (4 atoms): 10 s on 4 vCPUs (AMD EPYC).", "r²SCAN single point, 4 runs (4 atoms): from 3 s (972 k-points, light settings) to 6 s (972 k-points, spin-polarised, light settings) on 4 vCPUs (AMD EPYC), summing to 18 s.", "r²SCAN single point, 3 runs: from 12 s (4 atoms, 2,700 k-points, spin-polarised) to 4.3 min (60 atoms, 180 k-points, spin-polarised) on 16 vCPUs, summing to 4.8 min.", "r²SCAN relaxation (4 atoms, 864 k-points, 6 steps): 6 s on 4 vCPUs (AMD EPYC).", "r²SCAN relaxation, 2 runs: 9 s (4 atoms, 4,400 k-points, 6 steps) and 3.5 min (60 atoms, 80 k-points, spin-polarised, 7 steps) on 16 vCPUs (AMD EPYC).", "r²SCAN single point with band energies (4 atoms, 972 k-points, bands at 704 k-points): 8 s on 4 vCPUs (AMD EPYC).", "The learned potential PET-OMat, relaxations of the shaken end members, with the choice of their supercell (60 atoms): 17 s on 4 vCPUs (AMD EPYC).", "icet and the learned potential PET-OMat, search for a special quasirandom structure, and its relaxation to start DFT from (60 atoms): 31 s on 4 vCPUs (AMD EPYC).", "Together these used 3.0 vCPU-hours.", "Its runs, timed or not, include those on its pure end members."]}}